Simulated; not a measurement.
{"formula": "Ba2GeSe2S2", "space_group": "P2_1/m", "property": "Seebeck coefficient against doping and temperature", "of": {"carriers": "electrons"}, "method": {"name": "Boltzmann equation at a constant relaxation time, on r²SCAN's bands with spin–orbit coupling and without rVV10", "program": "The DFT code and BoltzTraP2 26.3.1", "known_error": "In our only tests with gaps over 1 eV in r²SCAN, on three oxides and TiCoSb, whose gaps reach 2.2 eV, it fell short of all 14 measured coefficients, typically by a third. Our checks add no k-points between the lines that a note describes, so a value can occasionally be off by several times what they show, above all where many bands cross near an edge, as in a supercell."}, "notes": ["Each mass is that of one parabolic band with as many electrons and the same conductivity or Seebeck coefficient.", "The values without an axis are for grains of all orientations side by side. In so low a symmetry the axes are the conductivity's principal ones, which are found anew at each doping and temperature.", "While one sign of carrier conducts, the coefficient depends on how the relaxation time changes with energy, and not on its length. The second set of values has scattering in proportion to the density of states, which in doped crystals missed measurements by more, nearly always falling short, and sometimes had the wrong sign.", "The highest power factor is sought among the dopings of 10¹⁷ to 10²¹ per cm³ that give the coefficient the carriers' own sign, and leave the Fermi level within 0.5 eV of the gap.", "Doping only moves the Fermi level in the static crystal's bands, which is crude at 10²¹ per cm³. Phonon drag and polarons are left out, and whether the crystal can be so doped or so heated isn't calculated.", "The remaining notes are on the crystal's structure and ground state.", "The gap in r²SCAN+rVV10 is typically 20 to 30% too narrow, by our tests."], "structure": {"cell": {"a": 6.955, "b": 6.854, "c": 8.992, "beta": 108.91}, "sites": [["Ba", "2e", 0.211, 0.25, 0.0464], ["Ba", "2e", 0.2632, 0.25, 0.5682], ["Ge", "2e", 0.7918, 0.25, 0.208], ["Se", "2e", 0.592, 0.25, 0.3745], ["Se", "2e", 0.6297, 0.25, 0.9336], ["S", "4f", 0.0013, 0.0031, 0.734]], "relaxed_in": "r²SCAN+rVV10", "starting_structure": "a calculated one from the Open Quantum Materials Database"}, "values": {"net_doping_per_cm3": [1e+18, 1e+19, 1e+20, 1e+21], "seebeck_coefficient_microvolt_per_K": {"300 K": [-455, -263, -112, -34], "600 K": [-570, -374, -194, -68], "900 K": [-638, -440, -251, -97]}, "seebeck_coefficient_with_scattering_by_density_of_states_microvolt_per_K": {"300 K": [-384, -193, -46, -4], "600 K": [-485, -289, -111, -17], "900 K": [-550, -353, -165, -34]}, "seebeck_coefficient_by_axis_microvolt_per_K": {"best conducting": {"300 K": [-459, -268, -116, -35], "600 K": [-575, -379, -198, -66], "900 K": [-640, -443, -253, -93]}, "second": {"300 K": [-456, -264, -112, -32], "600 K": [-569, -373, -192, -65], "900 K": [-634, -437, -247, -91]}, "third": {"300 K": [-425, -233, -85, -51], "600 K": [-544, -349, -176, -106], "900 K": [-640, -443, -261, -153]}}, "conductivity_over_relaxation_time_1e18_per_ohm_m_s": {"300 K": [0.042, 0.41, 3.5, 19], "600 K": [0.032, 0.32, 2.9, 18], "900 K": [0.026, 0.25, 2.4, 17]}, "conductivity_over_relaxation_time_by_axis_1e18_per_ohm_m_s": {"best conducting": {"300 K": [0.061, 0.6, 5.3, 31], "600 K": [0.049, 0.49, 4.5, 29], "900 K": [0.039, 0.39, 3.7, 26]}, "second": {"300 K": [0.053, 0.52, 4.5, 23], "600 K": [0.041, 0.41, 3.7, 22], "900 K": [0.032, 0.32, 3.0, 20]}, "third": {"300 K": [0.012, 0.11, 0.72, 2.7], "600 K": [0.0072, 0.07, 0.57, 3.1], "900 K": [0.0053, 0.053, 0.48, 3.5]}}, "fermi_level_above_the_conduction_band_bottom_eV": {"300 K": [-0.07, -0.01, 0.09, 0.28], "600 K": [-0.21, -0.09, 0.05, 0.27], "900 K": [-0.38, -0.2, -0.01, 0.25]}, "conductivity_mass_in_electron_masses": {"300 K": [0.67, 0.68, 0.81, 1.5], "600 K": [0.87, 0.88, 0.97, 1.6], "900 K": [1.1, 1.1, 1.2, 1.7]}, "seebeck_mass_in_electron_masses": {"300 K": [0.74, 0.76, 0.89, 1.2], "600 K": [0.91, 0.92, 0.98, 1.2], "900 K": [1.0, 1.0, 1.1, 1.2]}, "highest_power_factor_over_relaxation_time_1e10_W_per_m_K2_s": {"300 K": 4.4, "600 K": 12, "900 K": 19}, "doping_at_that_power_factor_per_cm3": {"300 K": 1e+20, "600 K": 2e+20, "900 K": 4e+20}, "seebeck_coefficient_at_that_power_factor_microvolt_per_K": {"300 K": -110, "600 K": -143, "900 K": -157}, "gap_of_these_bands_eV": 2.26}, "ground_state": {"method": "r²SCAN+rVV10", "program": "dft", "energy_above_hull_meV_per_atom": 0, "magnetic_order": "none"}, "notes_on_the_results": {"notes": ["The bands have a gap of 2.26 eV, against a gap of 2.30 eV without spin–orbit coupling.", "Within 0.3 eV of their bottom, the conduction bands have minima at Γ (one valley).", "The sums count the calculated bands' states within 1.2 eV of the band edges, with BoltzTraP2's limit on the Fermi function's argument (fd._FD_XMAX) set to 60. For the second set, our script finds the mean squared velocity at each energy in bins of 0.005 meV, on up to eight randomly shifted k-meshes.", "BoltzTraP2 interpolated the bands from 538 k-points that symmetry leaves distinct, and misses further points near the edges by about 1 meV. The crystal's lattice planes lie up to 8.5 Å apart, so each k-point near a band edge was put on a line of 12 across the zone, at right angles to those planes. As a check, the sums were repeated with lines of half as many, and with a Fourier series that is smoother from one line to the next, each time with other random shifts. That changes the given tables of Seebeck coefficients and conductivities by 2% or less, with a coefficient's size taken as at least 86 μV/K and at most 500."]}, "run_times": {"this_property": ["r²SCAN single point, 2 runs (14 atoms): 18 s (24 k-points) and 34 s (96 k-points) on 4 vCPUs (AMD EPYC).", "r²SCAN single point with band energies (14 atoms, 24 k-points, bands at 75 k-points): 13 s on 16 vCPUs (AMD EPYC).", "r²SCAN single point with band energies (14 atoms, 24 k-points, bands at 5 k-points): 20 s on 4 vCPUs (AMD EPYC).", "r²SCAN+SOC single point with band energies, 3 runs (14 atoms, 24 k-points): from 34 s (bands at 33 k-points) to 70 s (bands at 116 k-points) on 16 vCPUs, summing to 2.4 min.", "r²SCAN+SOC single point with band energies, 2 runs (14 atoms, 24 k-points, bands at 183 k-points): 3.3 to 12 min each on 16 vCPUs (Intel Xeon).", "BoltzTraP2, band interpolation and Boltzmann transport, 3 runs (14 atoms, 12 bands): from 9 s to 17 s (both of those: 538 irreducible k-points) on 4 vCPUs (Intel Xeon), summing to 37 s.", "BoltzTraP2, band interpolation and search for valleys (14 atoms, 12 bands, 178 irreducible k-points): 3 s on 4 vCPUs (AMD EPYC).", "Together these used 5.0 vCPU-hours."]}}